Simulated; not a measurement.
{"formula": "Ta4GeSiC2", "space_group": "P-6m2", "property": "optical response and colour of a metal", "method": {"name": "r²SCAN", "program": "dft", "known_error": "In our tests on 21 metals, its reflectance near 633 nm missed the measured one by 4 percentage points in the median, but by 19 to 28 in copper, TiN and AuAl₂, and in an earlier test by 38 in VN."}, "notes": ["The spectrum is that of independent particles, without local fields or spin–orbit coupling. The free electrons' damping isn't calculated, but taken as 0.1 eV. The transitions between bands are smeared by 0.1 eV, and their lifetimes, which would smooth peaks and dips, are left out.", "A reflectance is a flat surface's at normal incidence, and the colour is that of its mirror reflection in daylight. They and ε are means over polarisations. The film is free-standing and has that mean ε, and the sunlight is AM1.5G. The sphere is far smaller than the wavelength, and a value for a range is a mean over photon energy. The dip is the lowest clear local minimum from 390 to 750 nm, and its place is only rough.", "The lowest plasmon is taken as the first energy at which ε₁ rises through zero with an ε₂ under 2, or under 5 if that zero is sharp. The strongest peak of energy loss can lie far higher. Over 8 eV ε₁ often grazes zero, so the plasmon can be many eV wide, and another zero could have counted. Its energy hasn't been tested against measurement."], "values": {"unscreened_plasma_energy_of_free_electrons_eV": 4.57, "least_unscreened_plasma_energy_over_polarisations_eV": 4.39, "polarisation_of_plasmon_and_onset": "along c", "lowest_plasmon_eV": 21.37, "interband_onset_eV": null, "reflectance_percent": {"450 nm": 47, "550 nm": 58, "633 nm": 55, "650 nm": 55}, "permittivity_at_633_nm": {"ε1": 4.4, "ε2": 25}, "dip_in_reflectance": {"wavelength_nm": 700, "reflectance_percent": 53}, "interband_ε2": {"0.5 eV": 35, "0.75 eV": 38, "1 eV": 38, "1.25 eV": 28, "1.5 eV": 25, "2 eV": 24, "3 eV": 18, "5 eV": 11}, "colour_CIELAB": {"L*": 80, "a*": -5, "b*": 7, "C*": 9}, "sunlight_absorbed_by_an_opaque_piece_percent": 43, "daylight_through_a_10_nm_film_percent": 18, "width_of_hyperbolic_range_eV": 0.0, "absorption_of_a_small_sphere_in_water_um2_per_um3": {"400 to 700 nm": 12, "700 to 1350 nm": 4.7}, "mean_interband_ε2_from_800_to_2500_nm": 33}, "structure": {"cell": {"a": 3.24, "c": 12.268}, "sites": [["Ta", "2g", 0, 0, 0.3486], ["Ta", "2h", "1/3", "2/3", 0.158], ["Ge", "1a", 0, 0, 0], ["Si", "1d", "1/3", "2/3", 0.5], ["C", "2i", "2/3", "1/3", 0.2522]], "relaxed_in": "r²SCAN", "starting_structure": "a calculated one from the Open Quantum Materials Database"}, "ground_state": {"method": "r²SCAN", "program": "dft", "energy_above_hull_meV_per_atom": 59, "magnetic_order": "none"}, "notes_on_the_results": {"notes": ["The free electrons' plasma energy is 4.57 eV (4.4 across c and 4.9 along c). The plasmon is given for light polarised along c, where the crystal conducts best. That polarisation's ε₁ first rises through zero at 1.53 eV, but with an ε₂ of 25 that is too damped to count as a plasmon. The lowest zero that is sharp, or has little loss, is the plasmon at 21.37 eV.", "Up to 8 eV, the mean ε₂ of the transitions between bands has a local peak of 40 at 0.9 eV. For light polarised along c, the ε₂ of the transitions between bands is already over 1 at 0.3 eV, the lowest energy that is looked at, so no onset is given. A clear window, in which it stays under 1 just above the plasmon, is looked for only where the plasmon lies under 5 eV.", "At 633 nm, depending on the polarisation, it reflects 52% across c and 59% along c, a contrast of 7 points.", "The absorption of a small sphere of it in water has no strong, clear peak between 0.5 and 5 eV, but rises to 46 μm² per μm³ by 5 eV. The sphere's plasmon needs ε₁ near −3.5 and a small ε₂.", "From 5.19 eV to 6.54 eV, ε₁ is negative for one polarisation and positive for another, and that is the widest of several such stretches. But to count as hyperbolic it has to be larger in size than ε₂ in both, and no such range is 0.05 eV wide. Within that stretch it comes nearest at 6.26 eV, where ε is −1.0 + 7.6i across c and 1.2 + 9.3i along c."]}, "run_times": {"this_property": ["r²SCAN single point with independent-particle optics (8 atoms, 676 k-points, 96 bands, k·p interpolation between the k-points): 65 s on 4 vCPUs (AMD EPYC)."]}}